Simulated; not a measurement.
{"formula": "W2MoSe2S4", "space_group": "P-6m2", "property": "Raman spectrum", "method": {"name": "harmonic modes at Γ, from force constants by displacements in r²SCAN+rVV10, and Born charges and Raman tensors by perturbation theory in r²SCAN, with Placzek's formula for a powder's areas at 532 nm and 300 K, off resonance", "program": "The DFT code, with our own scripts for the modes, their symmetries and their areas", "known_error": "In our tests on 40 insulators, half of 110 measured Raman lines were met within 1.4%, and nine in ten within 7%; the line of largest area was the one that is measured strongest in 8 of 10 crystals (whose spectra we took from memory), and no efficiency was set against a measured one."}, "notes": ["Strongest means of largest area. Widths aren't calculated, and a narrow line may stand taller.", "Only a few kinds of bond are examined in naming a mode's motion, so it may also stretch others.", "Polar modes are given at their transverse frequencies, with only the Raman area that is scattered within about 15 cm⁻¹ of those. Their longitudinal and oblique waves scatter at other frequencies, and are left out of the lines, the total and the shares.", "The values leave out spin–orbit coupling.", "The remaining notes are on the crystal's structure and ground state.", "The gap in r²SCAN+rVV10 is typically 20 to 30% too narrow, by our tests."], "caution": "Some of these results are doubtful; see the notes after them.", "structure": {"cell": {"a": 3.21, "c": 19.655}, "sites": [["W", "2g", 0, 0, 0.327], ["Mo", "1c", "1/3", "2/3", 0], ["Se", "2g", 0, 0, 0.086], ["S", "2h", "1/3", "2/3", 0.2481], ["S", "2h", "1/3", "2/3", 0.4058]], "relaxed_in": "r²SCAN+rVV10", "starting_structure": "a calculated one from the Alexandria database"}, "values": {"lines_allowed_by_symmetry": 12, "strongest_line_cm-1": 350, "strongest_line_percent_of_area": 39, "strongest_line_efficiency_1e-9_per_cm_per_sr": 1600, "total_efficiency_1e-9_per_cm_per_sr": 4000, "lines": [{"frequency_cm-1": 5, "symmetry": "E″", "area_percent_of_strongest": null, "kinetic_energy_and_motion": "W 74%, S 26%"}, {"frequency_cm-1": 22, "symmetry": "E′", "area_percent_of_strongest": null, "kinetic_energy_and_motion": "Se 41%, W 25%, Mo 25%"}, {"frequency_cm-1": 33, "symmetry": "A1′", "area_percent_of_strongest": null, "kinetic_energy_and_motion": "W 75%, S 25%"}, {"frequency_cm-1": 172, "symmetry": "E″", "area_percent_of_strongest": "<1", "kinetic_energy_and_motion": "Se 100%"}, {"frequency_cm-1": 248, "symmetry": "A1′", "area_percent_of_strongest": 99, "kinetic_energy_and_motion": "Se 100%; stretches Mo–Se"}, {"frequency_cm-1": 292, "symmetry": "E″", "area_percent_of_strongest": "<1", "kinetic_energy_and_motion": "S 100%; stretches W–S"}, {"frequency_cm-1": 293, "symmetry": "E′", "area_percent_of_strongest": "<1", "kinetic_energy_and_motion": "S 100%; stretches W–S"}, {"frequency_cm-1": 294, "symmetry": "E′", "area_percent_of_strongest": 11, "kinetic_energy_and_motion": "Mo 62%, Se 38%; stretches Mo–Se"}, {"frequency_cm-1": 349, "symmetry": "E″", "area_percent_of_strongest": "<1", "kinetic_energy_and_motion": "S 74%, W 26%; stretches W–S"}, {"frequency_cm-1": 350, "symmetry": "E′", "area_percent_of_strongest": 100, "kinetic_energy_and_motion": "S 74%, W 26%; stretches W–S"}, {"frequency_cm-1": 422, "symmetry": "A1′", "area_percent_of_strongest": 44, "kinetic_energy_and_motion": "S 100%; stretches W–S"}, {"frequency_cm-1": 434, "symmetry": "A1′", "area_percent_of_strongest": "<1", "kinetic_energy_and_motion": "S 75%, W 25%; stretches W–S"}], "optical_modes_by_where_symmetry_allows_them": {"Raman": "4A1′ + 4E″", "infrared": "4A2″", "Raman and infrared": "4E′"}, "mean_electronic_permittivity": 10.89}, "ground_state": {"method": "r²SCAN+rVV10", "program": "dft", "energy_above_hull_meV_per_atom": 20, "magnetic_order": "none"}, "notes_on_the_results": {"notes": ["Its lines under 50 cm⁻¹ aren't counted among the strongest, in the shares or in the efficiencies. They lie close to the laser's own line, and their areas go nearly as the inverse square of an unsure frequency. As calculated, and in percent of the strongest line above 50 cm⁻¹, those areas are 71 at 5, 11 at 22 and 5 at 33 cm⁻¹.", "The line at 248 cm⁻¹ is 99% as strong as the strongest, so a small error could make them change places.", "For the three strongest lines above 50 cm⁻¹, the sites with at least 15% of the kinetic energy are: S2 (38%), S1 (37%) and W (26%) in the E′ line at 350 cm⁻¹; Se (100%) in the A1′ line at 248 cm⁻¹; S1 (58%) and S2 (42%) in the A1′ line at 422 cm⁻¹. An element's sites are numbered in the structure's order.", "With a least direct gap of only 1.28 eV in r²SCAN+rVV10, the Raman strengths are rough, and in our test a gap of 1.2 eV gave ZnO the wrong strongest line. They grow fast as a gap narrows, so any error in the gap shows in them, and a laser of 2.33 eV that is near the real gap, or above it, gives other strengths, by resonance.", "The lowest frequency is too near zero to tell whether the crystal would distort, since for such a vibration a real one under 20 cm⁻¹ can't be told from an imaginary one.", "Its harmonic spectrum, by frozen waves, has a mode of 10i cm⁻¹ at A, so the crystal may distort at 0 K, and all of this is for the undistorted structure."]}, "run_times": {"this_property": ["r²SCAN+rVV10 finite-difference Γ-point phonons with their ground state (9 atoms, 200 k-points): 46 s on 16 vCPUs (AMD EPYC).", "r²SCAN DFPT permittivity and Born charges with their ground state (9 atoms, 200 k-points, further k-points of its own for the field's response): 25 s on 16 vCPUs (AMD EPYC).", "r²SCAN DFPT Raman tensors and χ⁽²⁾ with their ground state (9 atoms, 98 k-points, 288-point k-mesh for the density and further k-points of its own for the field's response): 86 s on 16 vCPUs (AMD EPYC).", "Together these used 42 vCPU-minutes."]}}